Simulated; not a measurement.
{"formula": "CuAuGa2O4", "space_group": "P-6m2", "property": "point defect", "of": {"defect": "Mg on Cu's site"}, "method": {"name": "HSE06 supercell at one k-point, with the atoms held where r²SCAN left them after a search in PBEsol, and corrected for its size", "program": "VASP 6.6.1, with our DFT code for the band gap and the permittivities, and pydefect 0.10.1 for the correction"}, "notes": ["Charges from +1 to −1 were calculated, in a supercell of 96 atoms whose images lie 10.3 Å apart. There, at one mean-value k-point, away from Γ, VASP relaxed seven defect structures with PBEsol, and then, with r²SCAN, the best at each charge that the defect held. A relaxation stops, often at its first step in the second functional, once it is predicted to gain under 4 meV more in the first or 8 meV in the second, and that gain is counted. One that runs out of steps may have up to 50 meV left. The size correction (after Kumagai and Oba) uses a static permittivity of 8.1 to 12.3 by axis.", "Only the nearest neighbours are listed, so longer bonds may be left out.", "A shallow level's depth isn't the hybrid's own, since the model takes its mass and permittivity from the study in r²SCAN.", "The remaining notes are on the crystal's structure and ground state.", "r²SCAN binds monovalent Cu in oxides too weakly against divalent Cu and the metal, by about 0.1 eV for each Cu atom in our test against measurement. So it makes Cu₂O unstable against CuO and Cu, though the real one is stable.", "r²SCAN puts Cu's and Ag's filled d levels too high, so such a compound's gap is typically 0.8 to 1.5 eV too narrow, and can close."], "caution": "Some of these results are doubtful; see the notes after them.", "values": {"host_band_gap_eV": 1.49, "stable_charges": [1, 0], "further_charges_may_be_stable": true, "transition_levels": [{"charges": "+1/0", "above_valence_band_eV": 1.44, "below_conduction_band_eV": 0.05, "kind": "shallow donor"}]}, "structure": {"cell": {"a": 2.986, "c": 11.879}, "sites": [["Cu", "1a", 0, 0, 0], ["Au", "1d", "1/3", "2/3", 0.5], ["Ga", "2i", "2/3", "1/3", 0.2402], ["O", "2g", 0, 0, 0.1556], ["O", "2h", "1/3", "2/3", 0.3236]], "relaxed_in": "r²SCAN", "starting_structure": "a calculated one from the Open Quantum Materials Database"}, "ground_state": {"method": "r²SCAN", "program": "our DFT code", "energy_above_hull_meV_per_atom": 77, "magnetic_order": "none"}, "notes_on_the_results": {"notes": ["VASP then ran HSE06 on two of the defect's structures and on the perfect cell, with the atoms held. Those are the states that were stable in r²SCAN or might become so, and the hybrid hasn't tested any other charge. The valence-band top is the perfect cell's highest level, moved by r²SCAN's step from its k-point to the true top, and the gap of 1.5 eV is HSE06's by our DFT code. These values leave out spin–orbit coupling, which narrows the ground state's gap by 0.09 eV.", "As the Fermi level rises through the gap, the defect's charge goes from +1 to 0. (+1/0) is shallow: no deeper state of its electron was found, and a hydrogen-like model with a calculated band mass of 0.46 free-electron masses binds it by roughly 0.054 eV. No negative state was found to be stable in the gap.", "Counting from the valence-band top, the study from r²SCAN's energies, in the same gap, has (+1/0) shallow, about 0.054 eV from the conduction-band bottom by a hydrogen-like model.", "At a charge of +1, it has 2 O at 1.88 Å, where Cu had 2 O at 1.85 Å.", "In HSE06 some of the charge is in a band at a charge of 0, so that state is left out.", "At a charge of −1 the extra electrons spread widely from each of the search's usual starting structures that settled in PBEsol, whose conduction band lies too low. So two distorted starting structures were relaxed again at a k-point where that band lies 0.86 eV higher. None gave a settled structure with those electrons localised in the gap. A DX centre isn't ruled out.", "These further numbers aren't settled. A state at a charge of 0 isn't counted, since some of the charge is in a band. If it is counted, then by HSE06's own states, at +1 and 0, (+1/0) lies 0.12 eV inside the conduction band. The energy of so spread an electron depends on the cell. At its one k-point, the perfect crystal's lowest empty level lies 0.56 eV above the conduction-band bottom, and the electron gains up to 0.12 eV by exchange with itself."], "on_the_method": {"known_error": "Twenty donors' levels were 0.13 eV from measured ones on average, but the eight deeper than 0.1 eV were 0.3 off and the worst 1.2."}}, "run_times": {"this_property": ["Our DFT code, r²SCAN single point (8 atoms, 128 k-points): 10 s on 4 vCPUs (Intel Xeon).", "Our DFT code, HSE06 single point with band energies (8 atoms, 243 k-points, bands at 2 k-points): 48 s on 16 vCPUs (Intel Xeon).", "Our DFT code, r²SCAN single point with band energies (8 atoms, 300 k-points, bands at 4 k-points): 9 s on 4 vCPUs (Intel Xeon).", "Our DFT code, r²SCAN DFPT Γ-point phonons, permittivity and Born charges with their ground state (8 atoms, 243 k-points, further k-points of its own for the field's response): 52 s on 16 vCPUs (Intel Xeon).", "pydefect, finite-size charge corrections, 7 runs: 2 to 4 s each on 4 vCPUs (Intel Xeon), summing to 18 s.", "Its runs, timed or not, include those on the perfect crystal, and the semilocal search for the defect's structures."]}}